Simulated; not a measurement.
{"formula": "Ru2Sn13", "space_group": "P-1", "property": "electric field gradients and quadrupole couplings", "method": {"name": "r²SCAN", "program": "dft", "known_error": "In our tests on 74 crystals, 83 quadrupole couplings of various elements lay typically 10% from the measured ones, and within 25% four times in five, though small ones can be far off."}, "notes": ["The gradients are for atoms at rest. Vzz is the tensor's principal value of largest size. A coupling is the size of eQVzz/h, for the isotope's tabulated quadrupole moment Q (Stone, IAEA, INDC(NDS)-0833, 2021). A site's number counts its element's sites in the structure's order.", "Spin–orbit coupling is left out, which can move the gradients at and beside Sn. In our tests it moved some heavy elements' by next to nothing, and Bi's in Bi₂Se₃ by over half.", "The remaining notes are on the crystal's structure and ground state.", "r²SCAN puts grey tin, the reference for Sn, about 0.1 eV per atom too far below white tin, the metal (against the real difference in Mehl et al., arXiv:2010.07168). So a metal's formation energy can be about 0.1 eV too high for each Sn atom, as our fit to measured intermetallics also finds, with a wide scatter. That changes its energy above the hull only where elemental Sn is a competing phase."], "caution": "Some of these results are doubtful; see the notes after them.", "structure": {"cell": {"a": 6.983, "b": 7.346, "c": 8.044, "alpha": 74.4, "beta": 76.42, "gamma": 79.95}, "sites": [["Ru", "2i", 0.1858, 0.0718, 0.6732], ["Sn", "1a", 0, 0, 0], ["Sn", "2i", 0.0742, 0.17, 0.3478], ["Sn", "2i", 0.2117, 0.436, 0.6872], ["Sn", "2i", 0.1934, 0.7158, 0.2936], ["Sn", "2i", 0.2789, 0.4616, 0.0418], ["Sn", "2i", 0.4412, 0.8004, 0.516], ["Sn", "2i", 0.4512, 0.9006, 0.8839]], "relaxed_in": "r²SCAN", "starting_structure": "a calculated one from the Alexandria database"}, "values": {"sites": {"Ru": {"Vzz_1e21_V_per_m2": 2.43, "asymmetry": 0.48, "Vzz_axis": "at 34° to its shortest bond (to Sn)", "isotope": "101Ru", "quadrupole_coupling_size_MHz": 27.0, "highest_NQR_line_MHz": 7.77}, "Sn1": {"Vzz_1e21_V_per_m2": -37.1, "asymmetry": 0.56}, "Sn2": {"Vzz_1e21_V_per_m2": 18.4, "asymmetry": 0.66}, "Sn3": {"Vzz_1e21_V_per_m2": -16.9, "asymmetry": 0.8}, "Sn4": {"Vzz_1e21_V_per_m2": 10.2, "asymmetry": 0.48}, "Sn5": {"Vzz_1e21_V_per_m2": -6.63, "asymmetry": 0.75}, "Sn6": {"Vzz_1e21_V_per_m2": -13.7, "asymmetry": 0.85}, "Sn7": {"Vzz_1e21_V_per_m2": -17.1, "asymmetry": 0.54}}}, "ground_state": {"method": "r²SCAN", "program": "dft", "energy_above_hull_meV_per_atom": 166, "magnetic_order": "none"}, "notes_on_the_results": {"notes": ["At Ru, a coarser mesh of k-points changes the gradient by 5%.", "By Löwdin's projections, Ru's d orbitals hold 7.63 electrons, and dxy + dx²−y² − (dxz + dyz)/2 − dz² is +0.09, with z along the axis of Vzz. These counts move charge from anions to cations, so they compare only between sites with like neighbours, and to about 0.03 electron. A positive imbalance makes Vzz more positive, but uneven p orbitals, which aren't counted, often outweigh it.", "At Sn1, Sn2, Sn3, Sn4, Sn5, Sn6 and Sn7, a coarser mesh of k-points may change the gradient by up to a quarter, or by 0.04 × 10²¹ V/m² where it is small.", "Where the asymmetry is near 1, Vzz's sign and axis say little."]}, "run_times": {"this_property": ["r²SCAN single point with electric field gradients, 2 runs (15 atoms): 53 s (245 k-points) and 75 s (540 k-points) on 16 vCPUs (Intel Xeon).", "r²SCAN single point (15 atoms, 245 k-points): 53 s on 16 vCPUs (Intel Xeon).", "Together these used 48 vCPU-minutes."]}}